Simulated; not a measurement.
{"formula": "BaCaSi", "space_group": "Pnma", "property": "Seebeck coefficient against doping and temperature", "of": {"carriers": "holes"}, "method": {"name": "Boltzmann equation at a constant relaxation time, on r²SCAN's bands with spin–orbit coupling", "program": "The DFT code and BoltzTraP2 26.3.1", "known_error": "In our tests on 18 doped crystals with gaps under 1 eV in r²SCAN, it missed 76 measured coefficients by 24 μV/K in the median, and nine in ten by under 100. Our checks add no k-points between the lines that a note describes, so a value can occasionally be off by several times what they show, above all where many bands cross near an edge, as in a supercell."}, "notes": ["The undoped values hang on the gap, and the coefficient above all on the assumption that electrons and holes have the same relaxation time. At 300 K they hold only for a perfect crystal, since a real one's defects can outnumber so few carriers.", "Each mass is that of one parabolic band with as many holes and the same conductivity or Seebeck coefficient. Those are of the holes alone, and count the undoped crystal's own among them.", "The values without an axis are for grains of all orientations side by side.", "While one sign of carrier conducts, the coefficient depends on how the relaxation time changes with energy, and not on its length. The second set of values has scattering in proportion to the density of states, which in doped crystals missed measurements by more, nearly always falling short, and sometimes had the wrong sign.", "The highest power factor is sought among the dopings of 10¹⁷ to 10²¹ per cm³ that give the coefficient the carriers' own sign, and leave the Fermi level within 0.5 eV of the gap.", "Doping only moves the Fermi level in the static crystal's bands, which is crude at 10²¹ per cm³. Phonon drag and polarons are left out, and whether the crystal can be so doped or so heated isn't calculated."], "caution": "Some of these results are doubtful; see the notes after them.", "values": {"net_doping_per_cm3": [1e+18, 1e+19, 1e+20, 1e+21], "seebeck_coefficient_microvolt_per_K": {"300 K": [549, 352, 170, 60], "600 K": [52, 436, 266, 115], "900 K": [-158, null, 316, 165]}, "seebeck_coefficient_with_scattering_by_density_of_states_microvolt_per_K": {"300 K": [484, 289, 118, -17], "600 K": [-364, 226, 190, 24], "900 K": [-258, -261, 111, 69]}, "seebeck_coefficient_by_axis_microvolt_per_K": {"a": {"300 K": [585, 387, 194, 50], "600 K": [221, 455, 272, 101], "900 K": [null, 138, 320, 152]}, "b": {"300 K": [529, 333, 154, 60], "600 K": [27, 421, 255, 114], "900 K": [-175, -15, 308, 165]}, "c": {"300 K": [564, 367, 180, 90], "600 K": [null, 443, 294, 147], "900 K": [-224, null, 331, null]}}, "conductivity_over_relaxation_time_1e18_per_ohm_m_s": {"300 K": [0.028, 0.28, 2.6, 17], "600 K": [0.058, 0.21, 2.0, 14], "900 K": [0.5, 0.43, 1.4, 11]}, "conductivity_over_relaxation_time_by_axis_1e18_per_ohm_m_s": {"a": {"300 K": [0.024, 0.24, 2.6, 20], "600 K": [0.047, 0.22, 2.1, 15], "900 K": [0.35, 0.35, 1.5, 11]}, "b": {"300 K": [0.051, 0.5, 4.3, 23], "600 K": [0.094, 0.33, 3.0, 20], "900 K": [0.82, 0.69, 2.1, 15]}, "c": {"300 K": [0.0095, 0.095, 0.95, 7.8], "600 K": [0.033, 0.086, 0.8, 6.8], "900 K": [0.34, 0.26, 0.66, null]}}, "undoped_seebeck_coefficient_microvolt_per_K": {"300 K": -368, "600 K": -214, "900 K": -173}, "undoped_seebeck_coefficient_with_scattering_by_density_of_states_microvolt_per_K": {"300 K": -735, "600 K": -381, "900 K": -256}, "undoped_seebeck_coefficient_by_axis_microvolt_per_K": {"a": {"300 K": -213, "600 K": -71, "900 K": null}, "b": {"300 K": -340, "600 K": -230, "900 K": -189}, "c": {"300 K": -599, "600 K": -320, "900 K": -234}}, "undoped_conductivity_over_relaxation_time_1e18_per_ohm_m_s": {"300 K": 0.00033, "600 K": 0.068, "900 K": 0.52}, "undoped_conductivity_over_relaxation_time_by_axis_1e18_per_ohm_m_s": {"a": {"300 K": 0.00022, "600 K": 0.047, "900 K": 0.35}, "b": {"300 K": 0.00056, "600 K": 0.11, "900 K": 0.85}, "c": {"300 K": 0.00022, "600 K": 0.046, "900 K": 0.36}}, "undoped_carriers_of_each_sign_per_cm3": {"300 K": 3000000000000000.0, "600 K": 7.7e+17, "900 K": 8e+18}, "fermi_level_below_the_valence_band_top_eV": {"300 K": [-0.1, -0.04, 0.03, 0.18], "600 K": [-0.25, -0.15, -0.02, 0.14], "900 K": [-0.31, -0.27, -0.11, 0.09]}, "conductivity_mass_in_electron_masses": {"300 K": [1.0, 1.0, 1.1, 1.6], "600 K": [1.4, 1.4, 1.4, 2.0], "900 K": [2.0, 2.0, 2.1, 2.6]}, "seebeck_mass_in_electron_masses": {"300 K": [1.5, 1.5, 1.6, 2.0], "600 K": [1.8, 1.8, 1.8, 2.1], "900 K": [2.1, null, 2.1, 2.3]}, "highest_power_factor_over_relaxation_time_1e10_W_per_m_K2_s": {"300 K": 7.7, "600 K": 19, "900 K": null}, "doping_at_that_power_factor_per_cm3": {"300 K": 1e+20, "600 K": 6e+20, "900 K": null}, "seebeck_coefficient_at_that_power_factor_microvolt_per_K": {"300 K": 149, "600 K": 145, "900 K": null}, "gap_of_these_bands_eV": 0.44}, "structure": {"cell": {"a": 8.571, "b": 5.077, "c": 9.121}, "sites": [["Ba", "4c", 0.0272, 0.25, 0.1768], ["Ca", "4c", 0.1418, 0.25, 0.5755], ["Si", "4c", 0.2825, 0.25, 0.893]], "relaxed_in": "r²SCAN", "starting_structure": "a calculated one from the Materials Project"}, "ground_state": {"method": "r²SCAN", "program": "dft", "energy_above_hull_meV_per_atom": 0, "magnetic_order": "none"}, "notes_on_the_results": {"notes": ["The undoped crystal's own electrons and holes change the coefficient by 10 μV/K or more up to 10¹⁹ per cm³ at 600 K and up to 10²⁰ at 900 K, and the second set's often at heavier doping and lower temperature too. Those values, of which some even have their sign reversed, hang on the gap, and on giving electrons and holes the same relaxation time. r²SCAN usually makes a gap too narrow. HSE06 gives these bands a gap of 0.68 eV.", "The bands have a gap of 0.44 eV, against a gap of 0.44 eV without spin–orbit coupling.", "Within 0.3 eV of their top, the valence bands have maxima at Γ (one valley), at a point near k = (0, 0.1, 0.5) (2 valleys, 0.12 eV lower), at Γ (one valley, 0.15 eV lower), at a point near k = (0.5, 0.11, 0.5) (2 valleys, 0.22 eV lower) and further off at other points. Here k is in the reciprocal axes of the conventional cell. Valleys with a barrier of under 15 meV between them count as one. Where two bands cross, the interpolation can make the crossing look like a valley.", "The sums count the calculated bands' states within 1.2 eV of the band edges, with BoltzTraP2's limit on the Fermi function's argument (fd._FD_XMAX) set to 60. For the second set, our script finds the mean squared velocity at each energy in bins of 0.005 meV, on up to eight randomly shifted k-meshes.", "BoltzTraP2 interpolated the bands from 348 k-points that symmetry leaves distinct, and misses further points near the edges by about 1 meV. The crystal's lattice planes lie up to 9.1 Å apart, so each k-point near a band edge was put on a line of 12 across the zone, at right angles to those planes. As a check, the sums were repeated with lines of half as many, and with a Fourier series that is smoother from one line to the next, each time with other random shifts. That changes the given tables of Seebeck coefficients and conductivities by 5% or less, with a coefficient's size taken as at least 86 μV/K and at most 500. Any that it changes by over 5%, or doesn't give, is null, as is an axis's coefficient wherever its conductivity is. So is any mass or power factor that rests on one, or itself changes by over 10%, or whose best doping isn't settled.", "The remaining notes are on the crystal's structure and ground state.", "In r²SCAN, a gap as narrow as this crystal's is often half the real one, or less."]}, "run_times": {"this_property": ["r²SCAN+SOC single point with band energies, 4 runs (12 atoms, 54 k-points): from 15 s (bands at 9 k-points) to 37 s (bands at 67 k-points) on 16 vCPUs (AMD EPYC), summing to 90 s.", "r²SCAN+SOC single point with band energies (12 atoms, 54 k-points, bands at 233 k-points): 2.2 min on 16 vCPUs (Intel Xeon).", "BoltzTraP2, band interpolation and Boltzmann transport, 3 runs (12 atoms, 15 bands): from 14 s to 21 s (both of those: 348 irreducible k-points) on 4 vCPUs (AMD EPYC), summing to 53 s.", "BoltzTraP2, band interpolation and search for valleys (12 atoms, 15 bands, 121 irreducible k-points): 4 s on 4 vCPUs (Intel Xeon).", "Together these used 63 vCPU-minutes."]}}